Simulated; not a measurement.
{"material": "HfPt₃ on 6H-SiC(0001)", "family": "contacts to silicon carbide", "design": {"semiconductor": "6H-SiC", "face": "(0001)", "contact": "HfPt3"}, "name": "HfPt₃ on 6H-SiC(0001)", "semiconductor": "6H-SiC", "semiconductor_face": "(0001)", "contact": "HfPt3", "contact_structure": "relaxed from COD 1523507", "contact_space_group": "P6_3/mmc", "spin": "none, so any magnetic order is left out", "terminating_element": null, "segregated_element": null, "method": "Periodic cells of alternating semiconductor and contact, each with two interfaces and its own orientation of the contact, which takes the strain. The learned potential PET-MAD chose each cell's endings and arrangement. Our DFT code then relaxed all but the semiconductor's middle in r²SCAN (PAW, 480 eV). A barrier joins r²SCAN's Fermi level to the bulk's HSE06 band edges through the electrostatic potential in that middle, with spin–orbit coupling in the valence edge. It is the named face's, and the interface energy is the mean of that face's and the opposite one's. The interface energy is against the bulk semiconductor and the strained contact, whose strain energy is the learned potential's, at the chemical potentials given, which are in the middle of any range that is left free, and against the pure element for any added atoms. That with no reservoir has each cell at the potentials that favour it least, of those that the two crystals allow. A relaxation has settled once its forces are under 0.12 eV/Å and the next step promises under 0.03 eV, or once they are under 0.35 eV/Å and two steps have gained under 0.03 eV.", "check_against_measurements": {"summary": "This method failed its comparison with measurements on such contacts. Against 8 published barriers of cleanly laid or reacted contacts on bare 6H-SiC, it was 0.39 eV off (root mean square), and 0.18 eV too high on average. Seven more, on oxygen-covered 3C-SiC, were 0.71 eV too low. Over all 15, the difference between two contacts was 0.51 eV off, which is worse than the 0.41 eV of predicting none, and had the right sign in only 12 of 23 pairs that differ by 0.2 eV or more. Most compounds, and interface energies, are unchecked. The calculated gaps are 0.11 to 0.14 eV under the measured ones in Hara's thesis (Kyoto University). So these values are this method's, and aren't known to be a real contact's.", "properties": {}}, "notes": ["with one cell, the barrier is that of the arrangement found, and another search could give a different one", "on this polar face the barrier is rough, as the potential's slope in the semiconductor's middle is followed in a straight line to the face", "every interface is clean and at 0 K; the search lets the outer 3 to 4 Å of each crystal mix, which for a reactive metal can take up most or all of the contact, as that may be only 11 Å thick", "the search is short and can miss the lowest arrangement, and the barriers have no image lowering or band bending", "the k-mesh is shifted to leave out the zone's centre, so states at a band's very edge aren't sampled; a negative barrier means that the Fermi level lies in the band, and its size is rough", "VASP supplied the band edges' small steps from the k-mesh to the true extrema, and the spin–orbit shift", "the search could add or remove outer atoms, so the element that meets the contact needn't be the one that usually ends this face"], "electron_barrier_eV": 1.18, "hole_barrier_eV": 1.73, "hse06_band_gap_eV": 2.91, "interface_energy_J_per_m2": 1.58, "interface_energy_with_no_reservoir_J_per_m2": 2.05, "values_are": "means over the cells", "cells_without_a_result": 0, "barrier_standard_error_eV": 0.27, "barrier_standard_error_is": "from the 0.27 eV by which such a contact's cells usually scatter", "chemical_potentials_against_the_elements_eV": {"Si": -0.36, "C": -0.36, "Hf": -2.3, "Pt": -0.77}, "cells": [{"contact_face": "(10-10)", "contact_strains_percent": [-0.3, -5.9], "area_angstrom2": 49.2, "formula": "C54Hf13Pt40Si60", "electron_barrier_eV": 1.18, "hole_barrier_eV": 1.73, "interface_energy_J_per_m2": 1.58, "rough_electron_barrier_at_the_opposite_face_eV": 0.73, "k_mesh": [6, 4, 1], "largest_force_eV_per_angstrom": 0.073, "relaxation_settled": true, "thickest_mixed_layer_angstrom": 0.0, "contact_atoms": 53, "contact_atoms_over_3.6_angstrom_from_the_semiconductors": 39, "structure_from_the_learned_potential": {"lattice_angstrom": [[0.0, 5.329, 0.0], [-9.23, 0.0, 0.0], [1.536, -1.276, 41.834]], "species": ["Hf", "Hf", "Pt", "Pt", "Pt", "Hf", "Pt", "Pt", "Pt", "Pt", "Pt", "Si", "Si", "Si", "Si", "Si", "Si", "C", "C", "C", "C", "C", "C", "Si", "Si", "Si", "Si", "Si", "Si", "C", "C", "C", "C", "C", "C", "Si", "Si", "Si", "Si", "Si", "Si", "C", "C", "C", "C", "C", "C", "Si", "Si", "Si", "Si", "Si", "Si", "C", "C", "C", "C", "C", "C", "Si", "Si", "Si", "Si", "Si", "Si", "C", "C", "C", "C", "C", "C", "Si", "Si", "Si", "Si", "Si", "Si", "C", "C", "C", "C", "C", "C", "Si", "Si", "Si", "Si", "Si", "Si", "C", "C", "C", "C", "C", "C", "Si", "Si", "Si", "Si", "Si", "Si", "C", "C", "C", "C", "C", "C", "Si", "Si", "Si", "Si", "Si", "Si", "C", "C", "C", "C", "C", "C", "Si", "Si", "Si", "Si", "Si", "Si", "Hf", "Pt", "Pt", "Pt", "Pt", "Pt", "Pt", "Hf", "Pt", "Pt", "Pt", "Pt", "Hf", "Hf", "Pt", "Pt", "Hf", "Pt", "Pt", "Pt", "Pt", "Pt", "Pt", "Hf", "Pt", "Pt", "Pt", "Pt", "Hf", "Hf", "Pt", "Pt", "Hf", "Pt", "Pt", "Pt", "Pt", "Pt", "Pt", "Hf", "Pt", "Pt"], "cartesian_positions_angstrom": [[-5.464, 3.998, -16.311], [-0.687, 3.993, -16.31], [-0.869, 1.371, -16.191], [-5.282, 1.377, -16.189], [-7.69, 0.093, -15.522], [-3.079, 0.268, -14.505], [-1.54, 2.811, -13.769], [-4.604, 2.831, -13.769], [-0.434, 0.12, -13.714], [-5.724, 0.131, -13.71], [-7.69, 2.244, -13.706], [-6.382, 3.646, -12.342], [-9.0, 3.642, -12.341], [-3.065, 3.671, -12.254], [-7.694, 0.476, -12.244], [-4.29, 1.018, -12.147], [-1.872, 0.996, -12.144], [-6.157, 3.541, -10.44], [-9.227, 3.541, -10.44], [-7.694, 0.861, -10.401], [-3.076, 3.56, -10.379], [-4.603, 0.902, -10.331], [-1.552, 0.9, -10.328], [-9.219, 1.776, -9.777], [-6.167, 1.776, -9.778], [-4.63, 4.435, -9.766], [-1.524, 4.434, -9.763], [-7.692, 4.419, -9.755], [-3.078, 1.793, -9.688], [-6.16, 1.778, -7.889], [-9.226, 1.779, -7.888], [-4.621, 4.436, -7.884], [-1.533, 4.436, -7.882], [-7.693, 4.434, -7.876], [-3.077, 1.784, -7.835], [-6.157, 0.001, -7.24], [-9.228, 0.002, -7.239], [-3.078, 5.322, -7.232], [-7.692, 2.662, -7.234], [-1.53, 2.665, -7.224], [-4.626, 2.665, -7.225], [-6.155, 5.33, -5.351], [-7.693, 2.664, -5.347], [-3.078, 5.325, -5.346], [-4.621, 2.665, -5.342], [-0.001, 0.001, -5.35], [-1.535, 2.665, -5.341], [-7.692, 4.44, -4.718], [0.001, 1.776, -4.714], [-4.618, 4.441, -4.715], [-6.156, 1.776, -4.714], [-1.537, 4.441, -4.715], [-3.078, 1.776, -4.717], [-7.692, 4.441, -2.831], [0.0, 1.776, -2.831], [-4.615, 4.441, -2.831], [-6.153, 1.776, -2.831], [-1.538, 4.441, -2.831], [-3.077, 1.776, -2.831], [0.0, 3.553, -2.204], [-1.538, 0.888, -2.204], [-6.153, 3.553, -2.204], [-7.692, 0.888, -2.204], [-3.077, 3.553, -2.204], [-4.615, 0.888, -2.204], [0.0, 3.553, -0.317], [-1.538, 0.888, -0.317], [-6.153, 3.553, -0.317], [-7.692, 0.888, -0.317], [-3.077, 3.553, -0.317], [-4.615, 0.888, -0.317], [-6.153, 5.329, 0.314], [-7.692, 2.664, 0.314], [-3.077, 5.329, 0.314], [-4.615, 2.664, 0.314], [0.0, 0.0, 0.314], [-1.538, 2.664, 0.314], [-6.153, 5.329, 2.206], [-7.692, 2.664, 2.206], [-3.077, 5.329, 2.206], [-4.615, 2.664, 2.206], [0.0, 0.0, 2.206], [-1.538, 2.664, 2.206], [0.0, 3.553, 2.831], [-1.538, 0.888, 2.831], [-6.153, 3.553, 2.831], [-7.692, 0.888, 2.831], [-3.077, 3.553, 2.831], [-4.615, 0.888, 2.831], [0.003, 3.557, 4.721], [-1.538, 0.888, 4.726], [-6.153, 3.546, 4.717], [-7.695, 0.889, 4.723], [-3.079, 3.557, 4.721], [-4.612, 0.89, 4.723], [-7.681, 4.441, 5.345], [-0.004, 1.785, 5.348], [-4.626, 4.442, 5.345], [-6.154, 1.767, 5.35], [-1.538, 4.434, 5.346], [-3.072, 1.785, 5.348], [-7.671, 4.443, 7.232], [-4.636, 4.444, 7.231], [-6.153, 1.763, 7.243], [-1.539, 4.429, 7.242], [-3.072, 1.792, 7.245], [-0.005, 1.79, 7.245], [-3.096, 5.331, 7.815], [-9.211, 5.329, 7.816], [-7.679, 2.669, 7.857], [-4.628, 2.67, 7.857], [-1.538, 2.662, 7.914], [-6.154, 5.332, 7.927], [-3.119, 5.327, 9.661], [-9.188, 5.327, 9.663], [-7.667, 2.669, 9.731], [-4.64, 2.669, 9.731], [-6.154, 5.33, 9.908], [-1.54, 2.669, 9.931], [-1.539, 4.579, 10.288], [-3.194, 1.709, 10.404], [-9.112, 1.71, 10.405], [-4.578, 4.404, 10.46], [-7.728, 4.404, 10.462], [-6.153, 1.828, 10.489], [-1.54, 2.756, 12.484], [-1.54, 0.025, 12.475], [-8.332, 4.157, 12.765], [-3.978, 4.16, 12.766], [-8.515, 1.419, 12.765], [-3.794, 1.422, 12.766], [-6.155, 2.584, 12.813], [-6.156, 0.085, 13.844], [-1.538, 1.39, 14.804], [-1.538, 4.074, 14.825], [-3.904, 0.074, 15.466], [-8.406, 0.074, 15.469], [-8.389, 2.735, 15.412], [-3.92, 2.735, 15.414], [-6.153, 1.391, 16.343], [-6.154, 4.084, 16.347], [-1.541, 0.075, 17.256], [-1.539, 2.74, 17.239], [-3.864, 4.067, 18.003], [-8.444, 4.067, 18.002], [-8.446, 1.415, 18.004], [-3.864, 1.416, 18.005], [-6.154, 0.08, 18.854], [-6.155, 2.741, 18.926], [-1.539, 1.426, 19.687], [-1.539, 4.055, 19.691], [-3.844, 2.741, 20.551], [-8.464, 2.74, 20.551], [-8.457, 0.076, 20.521], [-3.852, 0.076, 20.52], [-6.152, 4.076, 21.405], [-6.154, 1.43, 21.41], [-1.54, 2.701, 22.226], [-1.539, 0.045, 22.202], [-3.854, 1.395, 23.069], [-8.452, 1.394, 23.069], [-8.456, 4.068, 23.062], [-3.853, 4.07, 23.064], [-6.154, 2.736, 23.856], [-6.154, 0.104, 24.025], [-1.541, 4.03, 24.715], [-1.538, 1.355, 24.684]]}, "structure_relaxed_in_r2scan": {"lattice_angstrom": [[0.0, 5.329, 0.0], [-9.23, 0.0, 0.0], [1.539, -1.32, 41.848]], "species": ["Hf", "Hf", "Pt", "Pt", "Pt", "Hf", "Pt", "Pt", "Pt", "Pt", "Pt", "Si", "Si", "Si", "Si", "Si", "Si", "C", "C", "C", "C", "C", "C", "Si", "Si", "Si", "Si", "Si", "Si", "C", "C", "C", "C", "C", "C", "Si", "Si", "Si", "Si", "Si", "Si", "C", "C", "C", "C", "C", "C", "Si", "Si", "Si", "Si", "Si", "Si", "C", "C", "C", "C", "C", "C", "Si", "Si", "Si", "Si", "Si", "Si", "C", "C", "C", "C", "C", "C", "Si", "Si", "Si", "Si", "Si", "Si", "C", "C", "C", "C", "C", "C", "Si", "Si", "Si", "Si", "Si", "Si", "C", "C", "C", "C", "C", "C", "Si", "Si", "Si", "Si", "Si", "Si", "C", "C", "C", "C", "C", "C", "Si", "Si", "Si", "Si", "Si", "Si", "C", "C", "C", "C", "C", "C", "Si", "Si", "Si", "Si", "Si", "Si", "Hf", "Pt", "Pt", "Pt", "Pt", "Pt", "Pt", "Hf", "Pt", "Pt", "Pt", "Pt", "Hf", "Hf", "Pt", "Pt", "Hf", "Pt", "Pt", "Pt", "Pt", "Pt", "Pt", "Hf", "Pt", "Pt", "Pt", "Pt", "Hf", "Hf", "Pt", "Pt", "Hf", "Pt", "Pt", "Pt", "Pt", "Pt", "Pt", "Hf", "Pt", "Pt"], "cartesian_positions_angstrom": [[-5.488, 4.028, -16.345], [-0.668, 4.027, -16.345], [-0.859, 1.417, -16.226], [-5.296, 1.418, -16.225], [-7.693, 0.19, -15.521], [-3.078, 0.211, -14.558], [-1.424, 2.83, -13.816], [-4.728, 2.832, -13.814], [-0.44, 0.131, -13.747], [-5.715, 0.131, -13.747], [-7.692, 2.249, -13.641], [-6.417, 3.698, -12.309], [-8.966, 3.698, -12.31], [-3.076, 3.238, -12.247], [-7.692, 0.476, -12.224], [-4.265, 1.022, -12.167], [-1.889, 1.022, -12.166], [-6.155, 3.553, -10.421], [-9.229, 3.553, -10.421], [-7.692, 0.867, -10.381], [-3.077, 3.561, -10.388], [-4.6, 0.899, -10.34], [-1.553, 0.899, -10.339], [-9.225, 1.78, -9.782], [-6.159, 1.78, -9.782], [-4.623, 4.437, -9.774], [-1.53, 4.437, -9.774], [-7.692, 4.428, -9.74], [-3.077, 1.79, -9.688], [-6.156, 1.778, -7.885], [-9.227, 1.779, -7.885], [-4.618, 4.437, -7.882], [-1.536, 4.436, -7.882], [-7.692, 4.434, -7.863], [-3.077, 1.784, -7.831], [-6.153, 0.002, -7.242], [-9.23, 0.002, -7.242], [-3.076, 5.322, -7.236], [-7.692, 2.66, -7.236], [-1.53, 2.667, -7.229], [-4.624, 2.667, -7.229], [-6.152, 5.331, -5.349], [-7.692, 2.663, -5.345], [-3.077, 5.326, -5.346], [-4.619, 2.666, -5.342], [-0.001, 0.002, -5.349], [-1.534, 2.666, -5.342], [-7.692, 4.442, -4.719], [0.002, 1.776, -4.715], [-4.617, 4.441, -4.715], [-6.155, 1.776, -4.715], [-1.537, 4.441, -4.715], [-3.077, 1.776, -4.718], [-7.692, 4.441, -2.831], [0.0, 1.776, -2.831], [-4.615, 4.441, -2.831], [-6.153, 1.776, -2.831], [-1.538, 4.441, -2.831], [-3.077, 1.776, -2.831], [0.0, 3.553, -2.204], [-1.538, 0.888, -2.204], [-6.153, 3.553, -2.204], [-7.692, 0.888, -2.204], [-3.077, 3.553, -2.204], [-4.615, 0.888, -2.204], [0.0, 3.553, -0.317], [-1.538, 0.888, -0.317], [-6.153, 3.553, -0.317], [-7.692, 0.888, -0.317], [-3.077, 3.553, -0.317], [-4.615, 0.888, -0.317], [-6.153, 5.329, 0.314], [-7.692, 2.664, 0.314], [-3.077, 5.329, 0.314], [-4.615, 2.664, 0.314], [0.0, 0.0, 0.314], [-1.538, 2.664, 0.314], [-6.153, 5.329, 2.206], [-7.692, 2.664, 2.206], [-3.077, 5.329, 2.206], [-4.615, 2.664, 2.206], [0.0, 0.0, 2.206], [-1.538, 2.664, 2.206], [0.0, 3.553, 2.831], [-1.538, 0.888, 2.831], [-6.153, 3.553, 2.831], [-7.692, 0.888, 2.831], [-3.077, 3.553, 2.831], [-4.615, 0.888, 2.831], [0.003, 3.556, 4.717], [-1.538, 0.888, 4.723], [-6.154, 3.544, 4.712], [-7.693, 0.888, 4.721], [-3.08, 3.556, 4.717], [-4.614, 0.888, 4.722], [-7.679, 4.439, 5.345], [-0.003, 1.785, 5.349], [-4.628, 4.439, 5.345], [-6.154, 1.767, 5.355], [-1.539, 4.433, 5.345], [-3.074, 1.785, 5.348], [-7.67, 4.436, 7.228], [-4.638, 4.436, 7.228], [-6.154, 1.762, 7.247], [-1.538, 4.431, 7.236], [-3.074, 1.79, 7.24], [-0.003, 1.79, 7.241], [-3.101, 5.328, 7.813], [-9.206, 5.329, 7.813], [-7.679, 2.665, 7.87], [-4.628, 2.666, 7.87], [-1.539, 2.661, 7.911], [-6.154, 5.328, 7.934], [-3.124, 5.321, 9.652], [-9.183, 5.321, 9.652], [-7.671, 2.661, 9.748], [-4.637, 2.661, 9.748], [-6.154, 5.324, 9.924], [-1.539, 2.668, 9.92], [-1.539, 4.577, 10.27], [-3.19, 1.692, 10.423], [-9.117, 1.693, 10.423], [-4.568, 4.399, 10.477], [-7.739, 4.399, 10.477], [-6.154, 1.827, 10.501], [-1.539, 2.763, 12.401], [-1.539, 0.045, 12.429], [-8.377, 4.147, 12.776], [-3.931, 4.147, 12.776], [-8.519, 1.418, 12.814], [-3.789, 1.418, 12.814], [-6.154, 2.622, 12.796], [-6.154, 0.107, 13.81], [-1.539, 1.399, 14.746], [-1.539, 4.092, 14.757], [-3.903, 0.083, 15.441], [-8.405, 0.083, 15.441], [-8.397, 2.744, 15.384], [-3.911, 2.744, 15.384], [-6.154, 1.388, 16.343], [-6.154, 4.087, 16.324], [-1.539, 0.078, 17.195], [-1.539, 2.739, 17.197], [-3.861, 4.072, 17.976], [-8.447, 4.072, 17.976], [-8.449, 1.42, 17.983], [-3.86, 1.42, 17.983], [-6.154, 0.084, 18.826], [-6.154, 2.747, 18.894], [-1.539, 1.434, 19.638], [-1.539, 4.056, 19.632], [-3.842, 2.745, 20.528], [-8.466, 2.745, 20.528], [-8.458, 0.08, 20.498], [-3.851, 0.08, 20.498], [-6.154, 4.083, 21.395], [-6.154, 1.44, 21.408], [-1.539, 2.705, 22.204], [-1.539, 0.043, 22.178], [-3.863, 1.398, 23.05], [-8.446, 1.398, 23.05], [-8.46, 4.077, 23.046], [-3.848, 4.077, 23.047], [-6.154, 2.761, 23.822], [-6.154, 0.124, 24.014], [-1.539, 4.022, 24.717], [-1.539, 1.352, 24.648]]}}], "notes_on_the_results": {"notes": ["the search could add or remove atoms at the chemical potentials given, as if from a reservoir, and the interface energy includes what that gained; had the two crystals been their only source, with pure elements left over, the same cells would give 2.05 J/m², or less if those elements reacted in turn"]}, "run_times": ["structure search with the learned potential PET-MAD, 2 runs (81 to 167 atoms): 534 to 1,133 s each on 16 vCPUs (AMD EPYC).", "r²SCAN relaxation in our DFT code (167 atoms): 328 s on 16 vCPUs (AMD EPYC).", "r²SCAN single point in our DFT code (167 atoms): 2,819 s on 16 vCPUs (Intel Xeon)."]}